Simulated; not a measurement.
{"formula": "Mn2Ni", "space_group": "Pnma", "property": "orbital make-up of the electronic states", "method": {"name": "r²SCAN, with Löwdin's projections of the states", "program": "our DFT code", "known_error": "In our tests on 61 crystals, our DFT code and VASP agreed within 0.05 eV on a centre and 1 point on a share nine times in ten, but another choice of orbitals often changes a share by 10 to 60% of itself, and typically moves a centre by 0.1 eV, or by 0.3 for an early metal's d and 0.7 for a metal's p."}, "notes": ["Our DFT code projects the states on free atoms' orbitals, made orthogonal by Löwdin's method, and our own script averages over energy, so counts and shares are approximate.", "A shell's centre is the mean energy of the middle 80% of its filled states, over all its element's atoms, and its marks are the means around their 10% and 90% points. Its count includes its share of the bonds, so a formally empty shell has one too.", "Energies are from the Fermi level, and states are counted down to −12 eV. A shell may have gaps between its marks, so its centre is a mean and needn't be a level. Weight in a distant band can pull a mark far out, and the centre too.", "Densities of states are of both spins, and are converged to about 5%, except beside narrow peaks and in dips. Those at the Fermi level are averaged over about 0.1 eV, so beside a steep edge they take in its tail.", "The rest of the states lies in shells that aren't named, such as most elements' outer s, or in no orbital, as between the atoms. Most metals' empty p shells aren't projected on, so their neighbours' counts and shares take in part of that weight.", "The remaining notes are on the crystal's structure and ground state.", "r²SCAN can give a metal moments that are too large, or that the real one lacks, and can choose the wrong order.", "r²SCAN's large moments on Mn made several metals' volumes over 5% too large in our tests."], "caution": "The crystal's structure or ground state is in some doubt; see the notes after the results.", "structure": {"cell": {"a": 5.025, "b": 4.076, "c": 7.577}, "sites": [["Mn", "4c", 0.0826, 0.25, 0.2785], ["Mn", "4c", 0.1528, 0.25, 0.9363], ["Ni", "4c", 0.1539, 0.25, 0.603]], "relaxed_in": "r²SCAN", "starting_structure": "a calculated one from the Alexandria database"}, "values": {"filled_shells": {"Mn 3d": {"electrons_per_atom": 5.6, "centre_eV": -3.17, "lower_mark_eV": -4.6, "upper_mark_eV": -1.2}, "Ni 3d": {"electrons_per_atom": 8.9, "centre_eV": -2.12, "lower_mark_eV": -3.8, "upper_mark_eV": -1.0}}, "states_at_the_fermi_level_per_eV_per_atom": 0.38, "mean_states_per_eV_per_atom_in_ranges_from_the_fermi_level": {"−1.5 to 0 eV": 0.96, "−0.3 to 0 eV": 0.53, "0 to 0.3 eV": 0.36, "0 to 1.5 eV": 0.87}, "shares_at_the_fermi_level_percent": {"Mn 3d": 43, "Ni 3d": 24, "the rest": 33}, "states_at_the_fermi_level_per_eV_per_atom_of_its_element": {"Mn 3d": 0.24, "Ni 3d": 0.28}}, "ground_state": {"method": "r²SCAN", "program": "our DFT code", "energy_above_hull_meV_per_atom": 41, "magnetic_order": "antiferromagnetic"}, "notes_on_the_results": {"notes": ["Within 1.5 eV of the Fermi level the density of states, per eV and atom and averaged over about 0.1 eV, is highest (2.10) at the lower end of that range. Within 1.5 eV of the Fermi level it is lowest (0.33) at +0.10 eV.", "The remaining notes are on the crystal's structure and ground state.", "In its magnetic order, a distortion strains the crystal by up to 0.2% and shifts atoms by up to 0.09 Å, which is averaged out in the structure that is given."]}, "run_times": {"this_property": ["Our DFT code, r²SCAN single point with density of states (24 atoms, 175 k-points, 1,053-point k-mesh for the density of states, spin-polarised): 2.7 min on 16 vCPUs (AMD EPYC)."]}}